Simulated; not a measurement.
{"formula": "Na2Co2MnO6", "space_group": "C2/m", "property": "Bader charges", "method": {"name": "r²SCAN+U (U = 2.3 eV on Co and 1.7 eV on Mn), with Bader's analysis of the density", "program": "our DFT code", "known_error": "In our tests on over 100 crystals, our DFT code's and VASP's mean charges of an element differed by 0.01 e in the median, and by about 0.3 e at most, in perchlorates, where our DFT code's match a calculation with all the electrons."}, "notes": ["A Bader charge is not an oxidation state: in a salt it's usually smaller, and in an alloy it also counts how the atoms share the space.", "Our own script averages the atoms' charges, and gives any maximum of the density on a bond between two like atoms of a non-metal or metalloid to those atoms.", "The remaining notes are on the crystal's structure and ground state.", "In our tests on oxides, the gap in r²SCAN with a U missed measured ones by 0.5 eV on average, and was about as often too wide as too narrow.", "r²SCAN+U can choose the wrong magnetic order, or give one to a crystal that really has none."], "caution": "The crystal's structure or ground state is in some doubt; see the notes after the results.", "structure": {"cell": {"a": 4.909, "b": 8.512, "c": 5.642, "beta": 107.43}, "sites": [["Na", "4g", 0, 0.1692, 0], ["Co", "4h", 0, 0.3341, 0.5], ["Mn", "2c", 0, 0, 0.5], ["O", "4i", 0.2651, 0, 0.314], ["O", "8j", 0.2278, 0.1671, 0.6849]], "relaxed_in": "r²SCAN+U (U = 2.3 eV on Co and 1.7 eV on Mn)", "starting_structure": "a guess, made by putting other elements into another crystal's structure, and relaxing or resizing it with learned potentials"}, "values": {"mean_charges_e": {"Na": 0.88, "Co": 1.48, "Mn": 1.98, "O": -1.12}, "mean_basin_volumes_Å3": {"Na": 7.9, "Co": 7.3, "Mn": 6.7, "O": 12.6}}, "ground_state": {"method": "r²SCAN+U", "program": "our DFT code", "energy_above_hull_meV_per_atom": 0, "magnetic_order": "ferromagnetic", "kind_of_order_is_decided_in_this_method": false}, "notes_on_the_results": {"notes": ["The remaining notes are on the crystal's structure and ground state.", "The magnetic order is undecided, since the lowest states are too close to rank with confidence.", "The gap depends on the order: in r²SCAN+U and on the same k-points, another state, with opposed spins and no net moment, has a gap that is 0.25 eV wider."]}, "run_times": {"this_property": ["Our DFT code, r²SCAN+U single point with Bader charges (11 atoms, 384 k-points, spin-polarised): 38 s on 16 vCPUs (Intel Xeon)."]}}